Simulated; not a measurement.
{"formula": "CsPuSeS", "space_group": "R3m", "property": "band gap", "method": {"name": "HSE06, without phonons or spin–orbit coupling", "program": "dft", "known_error": "We have no test on such magnets, and in our tests on four magnetic dioxides of actinides HSE06 missed the measured gap by 0.3 eV on average."}, "notes": ["The least direct gap is taken within one spin.", "HSE06 with spin–orbit coupling isn't set up here for magnets.", "Spin–orbit coupling, which is left out, splits a partly filled f shell, and may change this gap markedly.", "Coordinates of k are in the reciprocal axes of the conventional cell.", "The remaining notes are on the crystal's structure and ground state.", "A partly filled 5f shell has several states in r²SCAN, and a calculation can end in one that is up to 0.1 eV per atom above the lowest, with another gap and another ranking of the magnetic orders.", "r²SCAN puts the filled 5f levels of plutonium too high and the empty ones too low, so the real gap may be much wider than r²SCAN's.", "r²SCAN+rVV10 can choose the wrong magnetic order, or give one to a crystal that really has none."], "caution": "The crystal's structure or ground state is in some doubt; see the notes after the results.", "structure": {"cell": {"a": 4.241, "c": 24.625}, "sites": [["Cs", "3a", 0, 0, 0], ["Pu", "3a", 0, 0, 0.1635], ["Se", "3a", 0, 0, 0.5629], ["S", "3a", 0, 0, 0.7723]], "relaxed_in": "r²SCAN+rVV10", "starting_structure": "a calculated one from the Alexandria database"}, "values": {"band_gap_eV": 1.71, "gap_type": "indirect", "valence_top_at": "zone-boundary point k = (0, 0, 1.5)", "conduction_bottom_at": "zone-boundary point k = (0, 0.5, 1)", "least_direct_gap_eV": 2.32, "least_direct_gap_at": "zone-boundary point k = (0, 0, 1.5)", "band_gap_with_spin_orbit_eV": null}, "ground_state": {"method": "r²SCAN+rVV10", "program": "dft", "energy_above_hull_meV_per_atom": 25, "band_gap_eV": 0.38, "band_gap_with_spin_orbit_eV": 0.42, "magnetic_order": "ferromagnetic", "kind_of_order_is_decided_in_this_method": false}, "notes_on_the_results": {"notes": ["Both edges belong to the majority spin.", "The remaining notes are on the crystal's structure and ground state.", "The ground state's moments on plutonium are the spins alone, without the orbital moments that spin–orbit coupling brings. The real moments on plutonium, and their order, may be quite different, or they may vanish.", "The magnetic order is undecided, since the lowest states are too close to rank with confidence.", "A distortion to a lower symmetry strains the crystal by up to 0.8%, which is averaged out in the structure that is given."]}, "run_times": {"this_property": ["HSE06 single point with band energies, 2 runs (4 atoms, 64 k-points, bands at 4 k-points, spin-polarised): 3.1 to 13 min each on 16 vCPUs.", "PBEsol+U single point, 2 runs (4 atoms, 24 k-points, spin-polarised): 6 to 8 s each on 4 vCPUs (Intel Xeon).", "PBEsol+U search for the lowest filling of the orbitals (4 atoms, 24 k-points, spin-polarised, light settings): 30 s on 4 vCPUs (Intel Xeon).", "Together these used 4.4 vCPU-hours."]}}